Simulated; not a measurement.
{"formula": "Ti2AlC", "space_group": "P6_3/mmc", "property": "the optical frequencies, with the atoms that move in each", "method": {"name": "lattice dynamics at Γ, starting from the crystal as relaxed in revTPSS", "program": "VASP 6.6.1", "run_in": "revTPSS", "as_run": ["VASP calculated the vibrations at Γ from displacements in revTPSS, for the relaxed crystal."], "in_general": "The harmonic frequencies at the zone centre of the primitive cell are calculated in the ground state's own method and magnetic order, for a metal or an insulator. They leave out the longitudinal shift, anharmonicity and the rest of the zone, so they can't show that a crystal is stable. Against 15 or more crystals' measurements, r²SCAN's and HSE06's highest frequency was typically 2 or 3% off, more if soft. Our DFT code gives the force constants, or VASP the forces on displaced atoms, from which our own scripts take them. The scripts impose the crystal's symmetry and the acoustic sum rule, and find the modes."}, "notes": ["VASP calculated the vibrations at Γ from displacements in revTPSS, for the relaxed crystal."], "structure": {"cell": {"a": 3.048, "c": 13.659}, "sites": [["Ti", "4f", "1/3", "2/3", 0.584], ["Al", "2c", "1/3", "2/3", 0.25], ["C", "2a", 0, 0, 0]], "relaxed_in": "revTPSS", "starting_structure": "a calculated one from the Materials Project"}, "values": {"lowest_optical_vibration_at_Γ_in_cm⁻¹": 100, "highest_vibration_at_Γ_without_the_longitudinal_shift_in_cm⁻¹": 662}, "notes_on_the_results": {"notes": ["Optical vibrations at Γ in cm⁻¹, each with the element that has the largest share of its kinetic energy: 100 (×2, 89% Ti), 153 (90% Ti), 153 (×2, 94% Al), 182 (×2, 80% Al), 256 (77% Al), 276 (×2, 94% Ti), 276 (×2, 100% Ti), 323 (80% Al), 365 (100% Ti), 401 (77% Ti), 606 (90% C), 613 (90% C), 662 (×2, 89% C), 662 (×2, 89% C).", "Each element's frequency in cm⁻¹, if one of its atoms moved in every primitive cell, all in step, with the other atoms held, as a root mean square over sites and directions: Ti 275, Al 215 and C 610. That leaves out the forces between an atom and its own copies, the nearest 3.0 Å away, so an atom that moved alone could be far faster. The root mean square of all the frequencies at Γ, with the three acoustic ones as zero, is 377 cm⁻¹."]}, "run_times": {"this_calculation": ["VASP, revTPSS forces in one displaced cell for Γ phonons, 5 runs (8 atoms, 1,024 k-points): 3.3 to 9.8 min each on 16 vCPUs (AMD EPYC), summing to 37 min."]}}